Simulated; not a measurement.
{"formula": "CdNp2F11", "space_group": "Ibam", "property": "Mössbauer parameters", "of": {"nucleus": "237Np"}, "method": {"name": "r²SCAN", "program": "dft", "known_error": "In our tests its isomer shifts missed 6 measured ones by 6 mm/s on average, of a range of 92."}, "notes": ["The parameters are for atoms at rest. They are calculated with harder PAW data than usual. Velocities are for the γ ray of 59.54 keV. They are calculated without the U, on the structure and in the magnetic order that r²SCAN+U gave. The coupling is eQVzz, for the ground level's tabulated quadrupole moment Q of +3886 mb (Stone, IAEA, INDC(NDS)-0833, 2021).", "The isomer shift is against NpAl₂, from the density at the nucleus by a straight line that is fitted to the measured shifts of 6 sites. So few sites, of which only one is in a metal, make the known error itself unsure. The one of Np(VI) was missed by 16 mm/s when it was left out of the fit. We haven't compared this nucleus's calculated couplings with measured ones.", "Spin–orbit coupling is left out, which can move the gradients at and beside Np. In our tests it moved some heavy elements' by next to nothing, and Bi's in Bi₂Se₃ by over half.", "The gradients are those of the magnetic state, whose order, uneven filling of the orbitals or slight distortion can give a site a gradient or an asymmetry that the structure's symmetry forbids.", "The remaining notes are on the crystal's structure and ground state.", "The ground state's moments on neptunium are the spins alone, without the orbital moments that spin–orbit coupling brings. The real moments on neptunium, and their order, may be quite different, or they may vanish.", "r²SCAN+U can choose the wrong magnetic order, or give one to a crystal that really has none."], "caution": "The crystal's structure or ground state is in some doubt; see the notes after the results.", "values": {"sites": {"Np": {"isomer_shift_mm_per_s": -23, "quadrupole_coupling_mm_per_s": null}}}, "structure": {"cell": {"a": 8.383, "b": 10.27, "c": 10.722}, "sites": [["Cd", "4a", 0, 0, 0.25], ["Np", "8j", 0.152, 0.3179, 0], ["F", "4d", 0.5, 0, 0], ["F", "8j", 0.1288, 0.711, 0], ["F", "16k", 0.0918, 0.1787, 0.1389], ["F", "16k", 0.2253, 0.073, 0.3627]], "relaxed_in": "r²SCAN+U (U = 1 eV on Np)", "starting_structure": "a calculated one from the Alexandria database"}, "ground_state": {"method": "r²SCAN+U", "program": "dft", "energy_above_hull_meV_per_atom": 70, "magnetic_order": "ferromagnetic", "kind_of_order_is_decided_in_this_method": false}, "notes_on_the_results": {"notes": ["At Np the calculation gives a quadrupole coupling eQVzz of −57.30 mm/s, from Vzz = −29.3 at 44° to its shortest bond (to F) and η = 0.67, with Vzz in 10²¹ V/m².", "No quadrupole coupling is given as a value, since the f shell may be partly filled, and this calculation can't be relied on for which of its orbitals are filled.", "No hyperfine field is given, since at Np it usually comes mostly from the 5f electrons' orbital moment, which needs spin–orbit coupling.", "The remaining notes are on the crystal's structure and ground state.", "The magnetic order is undecided, since the lowest states are too close to rank with confidence.", "The electrons with a U may settle in several states, and this is the lowest that a search found in this cell.", "The ground state's Fermi level lies about 0.3 eV above a gap of about 0.6 eV, with 2 electrons between them for every 28 atoms, and about 0.2 eV below a gap of about 1.1 eV, with 2 holes between them for every 28 atoms.", "The crystal comes out as a metal with its U, which suits insulators: a U favours moments, and an order of charges or orbitals that would open a gap can be missed."]}, "run_times": {"this_property": ["r²SCAN single point (28 atoms, 3×3×3 k-mesh, spin-polarised): 2.1 min on 4 vCPUs (Intel Xeon).", "r²SCAN single point (28 atoms, 192 k-points, spin-polarised): 1.9 min on 16 vCPUs (Intel Xeon).", "r²SCAN single point with electric field gradients, 2 runs (28 atoms, spin-polarised, 800 eV cutoff): 3.0 min (6×6×6 k-mesh) and 3.2 min (5×5×5 k-mesh) on 16 vCPUs.", "Together these used 2.3 vCPU-hours."]}}